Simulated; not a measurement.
{"formula": "V2W5", "space_group": "C2/m", "property": "optical response and colour of a metal", "method": {"name": "r²SCAN", "program": "dft", "known_error": "In our tests on 21 metals, its reflectance near 633 nm missed the measured one by 4 percentage points in the median, but by 19 to 28 in copper, TiN and AuAl₂, and in an earlier test by 38 in VN."}, "notes": ["The spectrum is that of independent particles, without local fields or spin–orbit coupling. The free electrons' damping isn't calculated, but taken as 0.1 eV. The transitions between bands are smeared by 0.1 eV, and their lifetimes, which would smooth peaks and dips, are left out.", "A reflectance is a flat surface's at normal incidence, and the colour is that of its mirror reflection in daylight. They and ε are means over polarisations. The film is free-standing and has that mean ε, and the sunlight is AM1.5G. The sphere is far smaller than the wavelength, and a value for a range is a mean over photon energy.", "The lowest plasmon is taken as the first energy at which ε₁ rises through zero with an ε₂ under 2, or under 5 if that zero is sharp."], "values": {"unscreened_plasma_energy_of_free_electrons_eV": 6.64, "least_unscreened_plasma_energy_over_polarisations_eV": 6.49, "polarisation_of_plasmon_and_onset": "none, as they are those of the mean ε", "lowest_plasmon_eV": null, "interband_onset_eV": null, "reflectance_percent": {"450 nm": 54, "550 nm": 55, "633 nm": 58, "650 nm": 58}, "permittivity_at_633_nm": {"ε1": -0.99, "ε2": 24}, "interband_ε2": {"0.5 eV": 41, "0.75 eV": 36, "1 eV": 35, "1.25 eV": 35, "1.5 eV": 30, "2 eV": 23, "3 eV": 23, "5 eV": 22}, "plasmonic_quality_−ε1/ε2_at_633_nm": 0.04, "colour_CIELAB": {"L*": 79, "a*": 2, "b*": 1, "C*": 2}, "sunlight_absorbed_by_an_opaque_piece_percent": 37, "daylight_through_a_10_nm_film_percent": 19, "width_of_hyperbolic_range_eV": 0.0, "absorption_of_a_small_sphere_in_water_um2_per_um3": {"400 to 700 nm": 11, "700 to 1350 nm": 4.3}, "mean_interband_ε2_from_800_to_2500_nm": 35}, "structure": {"cell": {"a": 9.845, "b": 3.115, "c": 6.96, "beta": 98.12}, "sites": [["V", "4i", 0.4292, 0, 0.2866], ["W", "2a", 0, 0, 0], ["W", "4i", 0.1412, 0, 0.4306], ["W", "4i", 0.2851, 0, 0.8559]], "relaxed_in": "r²SCAN", "starting_structure": "a calculated one from the Alexandria database"}, "ground_state": {"method": "r²SCAN", "program": "dft", "energy_above_hull_meV_per_atom": 3, "magnetic_order": "none"}, "notes_on_the_results": {"notes": ["The free electrons' plasma energy is 6.64 eV (6.8 along b, 6.6 at 7° from c and 6.5 nearly perpendicular to the bc plane). The mean ε₁ first rises through zero at 2.04 eV, but with an ε₂ of 24 that is too damped to count as a plasmon. The mean ε has no plasmon up to 24 eV.", "Up to 8 eV, the mean ε₂ of the transitions between bands has a local peak of 23 at 5.1 eV. It is already over 1 at 0.3 eV, the lowest energy that is looked at, so no onset is given.", "The absorption of a small sphere of it in water has no strong, clear peak between 0.5 and 5 eV, but rises to 24 μm² per μm³ by 5 eV. The sphere's plasmon needs ε₁ near −3.5 and a small ε₂.", "From 3.33 eV to 3.55 eV, ε₁ is negative for one polarisation and positive for another, and that is the widest of several such stretches. But to count as hyperbolic it has to be larger in size than ε₂ in both, and no such range is 0.05 eV wide. Within that stretch it comes nearest at 3.43 eV, where ε is −0.70 + 18i along b and 0.71 + 17i at 3° from a."]}, "run_times": {"this_property": ["r²SCAN single point with independent-particle optics (7 atoms, 588 k-points, 68 empty bands): 27 min on 4 vCPUs (AMD EPYC)."]}}